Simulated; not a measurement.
{"material": "amorphous B₀.₈La₀.₂O₁.₅ on GaN", "family": "amorphous insulators on GaN and silicon carbide", "design": {"channel": "GaN", "host": "B", "guest": "La", "share": 0.2, "nitrogen": 0}, "what": "one cell of amorphous B₀.₈La₀.₂O₁.₅", "formula": "La10B40O75", "method": "Quenched from the melt with the learned potential PET-MAD, which also gave the vibrations, and relaxed with its cell in r²SCAN (our DFT code). The gap with vibrations is from one snapshot, so its difference from the gap at rest is noisy. A gap is at Γ. It passes over one filled level for every 20 anions, and up to as many empty ones that are spread over fewer than ten atoms. The optical permittivity is from r²SCAN in VASP.", "check_against_measurements": {"summary": "Barriers for holes were compared with 18 photoemission values from three groups, mostly of simple oxides on GaN. A change of insulator within one group's values was 0.63 eV off, against 1.03 eV for predicting no change, but among the metal oxides alone it was hardly better than predicting no change. Barriers for electrons failed the same check (1.6 eV off, no better than no change), and oxynitrides, the interface's own dipole and the other properties are unchecked.", "properties": {"barrier for holes": {"bar": "missed, with an error in a change of 0.63 eV, where 0.5 was allowed and predicting no change gives 1.03", "least_change_taken_as_resolved": "0.65 eV"}}, "failed": {"barrier for electrons": "an error in a change of 1.63 eV, against a bar of 0.50 and 1.60 for predicting no change"}}, "known_limit": "Against 12 measured cases on GaN and SiC, ten of this method's conduction edges were within about 0.8 eV, as often high as low. MgO's was about 3 eV too low, and that of an oxide of Al and Ti 1.5 eV too high. So a change in the barrier for electrons between insulators was no better than predicting none.", "caveats": ["By our own rule, a cell is partly crystallised if its cations' strongest Bragg peak is over half a perfect crystal's. Glassy ones have 0.15 to 0.4 of it, and some lie between.", "The hybrid's gaps of these glasses can miss those of real films by about 2 eV either way. Silica's is 9.9 eV against a measured 8.9 (Afanas'ev and Stesmans, 2000), and MgO's barriers on GaN are 2.3 eV for holes and 0.1 for electrons, against a measured 1.2 and 2.8 (Supardan and colleagues, 2019)."], "quench_ps": 14.7, "partly_crystallised": false, "density_g_cm3": 2.956, "optical_permittivity_zz": 2.526, "gap_ev": {"r2scan": 5.019, "hse06": 6.284, "dielectric_dependent_pbe0": 8.446, "dielectric_dependent_pbe0_with_vibrations": 8.1}, "cations": {"B": {"anions_around": 2.975, "median_bond_angstrom": 1.373}, "La": {"anions_around": 7.6, "median_bond_angstrom": 2.555}}, "largest_force_left_ev_angstrom": 0.053, "structure_from_learned_potential": {"lattice_angstrom": [[11.968, 0.0, 0.0], [0.0, 11.968, 0.0], [0.0, 0.0, 11.968]], "sites_fractional": [["O", 0.8543, 0.3667, 0.4308], ["O", 0.4109, 0.8211, 0.6622], ["La", 0.8715, 0.4794, 0.0907], ["O", 0.427, 0.0173, 0.3135], ["B", 0.3131, 0.0862, 0.918], ["O", 0.247, 0.095, 0.6334], ["O", 0.8825, 0.643, 0.2006], ["B", 0.8134, 0.0469, 0.7753], ["B", 0.8662, 0.3722, 0.845], ["O", 0.8579, 0.6279, 0.9191], ["O", 0.7914, 0.3785, 0.7648], ["O", 0.9608, 0.703, 0.7674], ["B", 0.1494, 0.8659, 0.8551], ["B", 0.6204, 0.4963, 0.4607], ["O", 0.3837, 0.4106, 0.2863], ["B", 0.0623, 0.4305, 0.9294], ["O", 0.7739, 0.123, 0.9943], ["La", 0.5608, 0.3004, 0.2305], ["O", 0.5634, 0.6408, 0.2404], ["B", 0.8331, 0.9574, 0.2441], ["O", 0.7522, 0.948, 0.1585], ["O", 0.1107, 0.1993, 0.8754], ["O", 0.9322, 0.9151, 0.2188], ["B", 0.6693, 0.1564, 0.0391], ["O", 0.1658, 0.4308, 0.8661], ["O", 0.8798, 0.0695, 0.5082], ["B", 0.3578, 0.7442, 0.5942], ["O", 0.5077, 0.1737, 0.406], ["O", 0.7343, 0.6692, 0.3359], ["O", 0.5089, 0.4796, 0.97], ["O", 0.7317, 0.6355, 0.7679], ["B", 0.0324, 0.771, 0.7098], ["B", 0.8729, 0.3029, 0.3314], ["O", 0.5421, 0.2989, 0.5671], ["O", 0.3264, 0.1165, 0.4552], ["O", 0.336, 0.7687, 0.4829], ["B", 0.6525, 0.8499, 0.8945], ["B", 0.4776, 0.6615, 0.169], ["O", 0.5116, 0.3705, 0.7981], ["O", 0.8959, 0.9744, 0.8105], ["B", 0.8925, 0.954, 0.5268], ["O", 0.4495, 0.2576, 0.085], ["B", 0.7608, 0.4233, 0.4421], ["La", 0.825, 0.6883, 0.5671], ["O", 0.5651, 0.9219, 0.101], ["O", 0.6359, 0.8234, 0.2573], ["B", 0.1563, 0.3225, 0.62], ["O", 0.1496, 0.6503, 0.1336], ["B", 0.0502, 0.2339, 0.9603], ["O", 0.0525, 0.3369, 0.009], ["B", 0.4727, 0.8566, 0.1192], ["O", 0.803, 0.0112, 0.339], ["B", 0.3579, 0.9342, 0.273], ["B", 0.4652, 0.4399, 0.8709], ["O", 0.5882, 0.1801, 0.9596], ["O", 0.6524, 0.4355, 0.1043], ["O", 0.643, 0.7287, 0.6246], ["O", 0.4008, 0.1567, 0.9199], ["O", 0.6618, 0.418, 0.3785], ["O", 0.7011, 0.526, 0.9398], ["O", 0.964, 0.4304, 0.856], ["B", 0.2572, 0.848, 0.4444], ["B", 0.7594, 0.5953, 0.8705], ["O", 0.0691, 0.2649, 0.6294], ["O", 0.9218, 0.7022, 0.3879], ["O", 0.6226, 0.1191, 0.562], ["B", 0.6473, 0.7114, 0.2765], ["La", 0.6594, 0.2338, 0.7393], ["O", 0.8824, 0.1902, 0.346], ["O", 0.3568, 0.484, 0.8411], ["O", 0.4384, 0.0638, 0.6895], ["La", 0.3909, 0.7133, 0.8267], ["La", 0.0828, 0.7894, 0.2373], ["O", 0.8141, 0.8844, 0.5632], ["B", 0.9394, 0.703, 0.8836], ["B", 0.2534, 0.4915, 0.8974], ["B", 0.652, 0.8988, 0.1713], ["O", 0.2493, 0.5732, 0.9784], ["O", 0.0279, 0.7506, 0.5962], ["O", 0.6582, 0.1658, 0.1482], ["O", 0.701, 0.0223, 0.7699], ["La", 0.421, 0.4614, 0.6278], ["O", 0.7279, 0.5041, 0.5208], ["O", 0.1107, 0.96, 0.9128], ["B", 0.8553, 0.0942, 0.3997], ["B", 0.3315, 0.0705, 0.7137], ["O", 0.4767, 0.7434, 0.0895], ["B", 0.8521, 0.6718, 0.3048], ["B", 0.619, 0.4762, 0.0059], ["O", 0.8487, 0.1527, 0.7475], ["O", 0.0983, 0.8536, 0.7488], ["O", 0.2743, 0.8802, 0.326], ["La", 0.5803, 0.9355, 0.6437], ["O", 0.7411, 0.8418, 0.9491], ["O", 0.8744, 0.3542, 0.2336], ["O", 0.1407, 0.7949, 0.4383], ["O", 0.2451, 0.9421, 0.5177], ["O", 0.2359, 0.8063, 0.8864], ["O", 0.0567, 0.531, 0.0043], ["O", 0.2789, 0.0503, 0.8147], ["O", 0.2443, 0.3783, 0.6062], ["B", 0.8561, 0.2012, 0.979], ["B", 0.2729, 0.0486, 0.5299], ["B", 0.6278, 0.655, 0.7104], ["O", 0.1228, 0.9339, 0.1061], ["B", 0.1701, 0.9779, 0.0166], ["O", 0.3286, 0.6444, 0.6435], ["O", 0.3791, 0.8938, 0.1671], ["O", 0.3856, 0.5913, 0.1778], ["O", 0.8318, 0.3087, 0.9479], ["O", 0.9897, 0.7699, 0.9545], ["O", 0.0042, 0.9238, 0.5041], ["O", 0.9619, 0.1609, 0.9982], ["B", 0.3832, 0.5004, 0.2366], ["B", 0.1503, 0.5886, 0.0417], ["O", 0.5242, 0.5385, 0.4798], ["O", 0.5596, 0.8415, 0.8433], ["B", 0.4193, 0.1007, 0.3921], ["B", 0.5565, 0.1985, 0.5176], ["B", 0.4756, 0.2004, 0.9947], ["B", 0.0595, 0.8244, 0.511], ["La", 0.9139, 0.9401, 0.0038], ["La", 0.0489, 0.0955, 0.7334], ["O", 0.2631, 0.0452, 0.0129], ["O", 0.5356, 0.6021, 0.7425]]}, "structure_after_r2scan": {"lattice_angstrom": [[11.944, -0.158, -0.257], [-0.158, 12.077, 0.15], [-0.257, 0.15, 11.777]], "sites_fractional": [["O", 0.8653, 0.3773, 0.4389], ["O", 0.4097, 0.8166, 0.6578], ["La", 0.881, 0.4832, 0.1045], ["O", 0.4192, 0.0087, 0.3089], ["B", 0.3289, 0.0853, 0.9125], ["O", 0.2319, 0.0871, 0.6218], ["O", 0.947, 0.6354, 0.2264], ["B", 0.8067, 0.0547, 0.7789], ["B", 0.8555, 0.3824, 0.8473], ["O", 0.858, 0.6438, 0.9374], ["O", 0.7713, 0.3823, 0.7716], ["O", 0.9621, 0.7143, 0.7825], ["B", 0.1535, 0.8828, 0.8519], ["B", 0.625, 0.4845, 0.4639], ["O", 0.3708, 0.4042, 0.2776], ["B", 0.0571, 0.4482, 0.9154], ["O", 0.7964, 0.1386, 0.0336], ["La", 0.5504, 0.2972, 0.2377], ["O", 0.5663, 0.6125, 0.1985], ["B", 0.8366, 0.964, 0.2514], ["O", 0.7375, 0.961, 0.1836], ["O", 0.1203, 0.2194, 0.8609], ["O", 0.9258, 0.9134, 0.2148], ["B", 0.6887, 0.1668, 0.0679], ["O", 0.1541, 0.4518, 0.8442], ["O", 0.9013, 0.0627, 0.5272], ["B", 0.3519, 0.7399, 0.5915], ["O", 0.488, 0.1665, 0.4094], ["O", 0.7564, 0.6041, 0.251], ["O", 0.5087, 0.4781, 0.9765], ["O", 0.7263, 0.6444, 0.7833], ["B", 0.032, 0.7782, 0.7158], ["B", 0.8963, 0.3102, 0.3478], ["O", 0.5229, 0.2914, 0.5711], ["O", 0.3053, 0.0961, 0.4401], ["O", 0.3244, 0.7642, 0.4783], ["B", 0.6511, 0.8605, 0.9057], ["B", 0.4696, 0.6485, 0.1484], ["O", 0.5068, 0.3701, 0.805], ["O", 0.8928, 0.9847, 0.8093], ["B", 0.8897, 0.9449, 0.5295], ["O", 0.4536, 0.2392, 0.0821], ["B", 0.7681, 0.4229, 0.4484], ["La", 0.8189, 0.6893, 0.5886], ["O", 0.557, 0.9083, 0.1216], ["O", 0.6758, 0.7796, 0.2259], ["B", 0.1524, 0.3258, 0.5927], ["O", 0.1659, 0.6659, 0.1143], ["B", 0.061, 0.2517, 0.9449], ["O", 0.0607, 0.3525, 0.9949], ["B", 0.4632, 0.8432, 0.1227], ["O", 0.832, 0.0258, 0.3459], ["B", 0.3483, 0.9239, 0.2722], ["B", 0.4618, 0.4385, 0.8757], ["O", 0.6109, 0.1793, 0.9775], ["O", 0.658, 0.415, 0.1059], ["O", 0.6344, 0.7287, 0.6306], ["O", 0.433, 0.1327, 0.9136], ["O", 0.6648, 0.402, 0.3895], ["O", 0.701, 0.541, 0.9631], ["O", 0.9514, 0.4464, 0.8473], ["B", 0.2403, 0.8387, 0.4416], ["B", 0.7572, 0.6086, 0.8897], ["O", 0.0642, 0.2687, 0.6043], ["O", 0.8671, 0.6876, 0.403], ["O", 0.6146, 0.1206, 0.566], ["B", 0.6671, 0.6675, 0.2237], ["La", 0.645, 0.2312, 0.7483], ["O", 0.9167, 0.2023, 0.3773], ["O", 0.3532, 0.4775, 0.839], ["O", 0.4262, 0.0539, 0.6742], ["La", 0.386, 0.7159, 0.8296], ["La", 0.0869, 0.7929, 0.2148], ["O", 0.8055, 0.8865, 0.5725], ["B", 0.9414, 0.7179, 0.9004], ["B", 0.2496, 0.4977, 0.8839], ["B", 0.6584, 0.8812, 0.1734], ["O", 0.2536, 0.58, 0.9637], ["O", 0.0284, 0.7465, 0.6038], ["O", 0.6702, 0.1785, 0.1759], ["O", 0.6947, 0.0241, 0.7801], ["La", 0.4178, 0.4619, 0.6269], ["O", 0.7335, 0.5047, 0.5216], ["O", 0.1155, 0.974, 0.9087], ["B", 0.8845, 0.1012, 0.416], ["B", 0.3224, 0.0699, 0.7022], ["O", 0.4636, 0.7374, 0.0746], ["B", 0.8634, 0.6481, 0.2984], ["B", 0.6206, 0.4719, 0.0154], ["O", 0.8373, 0.1625, 0.7538], ["O", 0.0934, 0.8682, 0.7471], ["O", 0.2577, 0.8814, 0.3244], ["La", 0.5773, 0.9344, 0.6442], ["O", 0.7378, 0.8586, 0.9696], ["O", 0.9047, 0.3564, 0.2451], ["O", 0.125, 0.7803, 0.4299], ["O", 0.2252, 0.9267, 0.5196], ["O", 0.24, 0.8231, 0.8836], ["O", 0.0587, 0.5453, 0.9921], ["O", 0.2786, 0.0664, 0.8086], ["O", 0.2415, 0.381, 0.5778], ["B", 0.8695, 0.215, 0.9889], ["B", 0.2541, 0.0337, 0.5222], ["B", 0.6204, 0.6583, 0.7211], ["O", 0.1231, 0.9629, 0.106], ["B", 0.176, 0.9958, 0.014], ["O", 0.3235, 0.6409, 0.6441], ["O", 0.3697, 0.8692, 0.1739], ["O", 0.3728, 0.5918, 0.1796], ["O", 0.8368, 0.3183, 0.9549], ["O", 0.991, 0.7869, 0.9725], ["O", 0.9843, 0.8999, 0.4843], ["O", 0.9755, 0.1749, 0.9835], ["B", 0.3691, 0.497, 0.2329], ["B", 0.157, 0.6007, 0.0266], ["O", 0.5287, 0.526, 0.476], ["O", 0.5597, 0.8421, 0.8486], ["B", 0.4032, 0.0891, 0.3877], ["B", 0.5406, 0.1941, 0.5214], ["B", 0.4949, 0.1859, 0.998], ["B", 0.048, 0.8102, 0.5041], ["La", 0.9205, 0.9607, 0.0078], ["La", 0.0399, 0.1096, 0.7273], ["O", 0.2777, 0.0515, 0.01], ["O", 0.5296, 0.6026, 0.7535]]}, "run_times": ["r²SCAN and HSE06 on the channel's crystal in our DFT code (4 atoms): 11 s on 16 vCPUs (Intel Xeon).", "melt, quench and vibrations of the glass with PET-MAD, 6 runs (125 atoms): 1,100 to 3,054 s each on 4 vCPUs (AMD EPYC, Intel Xeon).", "r²SCAN relaxation of the glass in our DFT code, 6 runs (125 atoms): 341 to 1,145 s each on 16 vCPUs (AMD EPYC, Intel Xeon).", "levels of the glass in our DFT code, once with HSE06 and twice with dielectric-dependent PBE0, 6 runs (125 atoms): 296 to 749 s each on 16 vCPUs (AMD EPYC, Intel Xeon).", "melt and quench of the insulator on the channel with PET-MAD, 10 runs (302 atoms): 849 to 2,115 s each on 16 vCPUs (AMD EPYC, Intel Xeon).", "r²SCAN relaxation of the stack in our DFT code, 10 runs (392 atoms): 367 to 1,324 s each on 16 vCPUs (AMD EPYC, Intel Xeon)."]}